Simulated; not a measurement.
{"formula": "LaCrSe3", "space_group": "Pnma", "property": "vacancy", "of": {"defect": "Se vacancy", "site": ["Se", "4c", 0.487, 0.25, 0.1066], "charge": 0}, "method": {"name": "r²SCAN supercell, relaxed in a fixed cell", "program": "dft", "known_error": "In 25 pure metals the vacancy's energy was 0.3 eV from the measured one on average and up to 1.1 eV off, and five vacancies other than O's in compounds with a gap were 0.2 to 1.1 eV too low; no alloy or metallic compound was checked, and of magnetic compounds only two oxides, whose O vacancies were 0.3 and 0.9 eV too high."}, "notes": ["It is in an antiferromagnetic supercell of 120 atoms that repeats every 12.0 Å.", "In the compound the chemical potential of Se is at most its element's, and wherever it is lower, the vacancy costs less by as much.", "Only the neutral defect was calculated, though in a crystal with a gap a charged one may cost less.", "An element's sites are numbered in the order in which the structure lists them.", "The remaining notes are on the crystal's structure and ground state.", "r²SCAN can choose the wrong magnetic order, or give one to a crystal that really has none."], "caution": "The crystal's structure or ground state is in some doubt; see the notes after the results.", "values": {"formation_energy_with_its_atom_put_in_its_element_eV": 2.56, "the_same_with_no_atom_moved_eV": 2.94, "element_as": "trigonal Se (space group P3_121)", "change_of_net_moment_muB": 2.0}, "structure": {"cell": {"a": 8.256, "b": 3.997, "c": 13.824}, "sites": [["La", "4c", 0.091, 0.25, 0.1717], ["Cr", "4c", 0.3394, 0.25, 0.9482], ["Se", "4c", 0.1931, 0.25, 0.788], ["Se", "4c", 0.3396, 0.25, 0.5054], ["Se", "4c", 0.487, 0.25, 0.1066]], "relaxed_in": "r²SCAN", "starting_structure": "a calculated one from the Materials Project"}, "ground_state": {"method": "r²SCAN", "program": "dft", "energy_above_hull_meV_per_atom": 0, "magnetic_order": "antiferromagnetic"}, "notes_on_the_results": {"notes": ["Of the sites that DFT relaxed, the cheapest is Se3.", "Relaxing moves the nearest atoms: 3 Cr by 0.09 Å outwards on average.", "The crystal's gap in r²SCAN is 0.34 eV, and the vacancy leaves 1.0 electrons in it, about 0.2 eV above the valence band.", "A learned potential (PET-OMat) gave DFT its first guesses, and found no other low minimum by pushing the atoms around this vacancy. Also relaxed: another Se3, 0.01 eV higher (its largest move is Se's 0.15 Å and its highest filled level lies about 0.2 eV above the valence band); Se2, 0.14 eV higher (its largest move is Se's 0.20 Å and its highest filled level lies about 0.3 eV above the valence band); another Se2, 0.15 eV higher (its largest move is Se's 0.20 Å and its highest filled level lies about 0.3 eV above the valence band); Se1, 0.88 eV higher; another Se1, 0.90 eV higher.", "The remaining notes are on the crystal's structure and ground state.", "Without a U, the gap in r²SCAN of a compound with moments on an open d shell can be several times too narrow."]}, "run_times": {"this_property": ["The learned potential PET-OMat, relaxations of a supercell with a vacancy (119 atoms, 6 defect positions): 1.8 min on 16 vCPUs (Intel Xeon).", "r²SCAN relaxation in a fixed cell, 7 runs (6 k-points, spin-polarised): from 3.4 min (120 atoms, 4 steps) to 5.3 min (119 atoms, 5 steps) on 16 vCPUs (AMD EPYC), summing to 31 min.", "r²SCAN single point, 18 runs (spin-polarised): from 26 s (40 atoms, 18 k-points) to 6.5 min (119 atoms, 16 k-points) on 16 vCPUs (AMD EPYC), summing to 58 min.", "Together these used 24 vCPU-hours.", "Its runs, timed or not, include those on the perfect crystal, but not any shared ones behind its element's energy."]}}